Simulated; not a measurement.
{"series": "Permittivity and gap: rutile TiO₂ with 1 Al for Ti and 1 interstitial H in 8 formula units, in the lowest arrangement found, as a (hkl) film at 0% biaxial strain", "what_changes": "the film's plane", "about": "These values are gathered from the members' own records, and the series may have further members that aren't given here. A pair of members is compared in the methods that have both. The methods disagree on it if two put it in opposite orders, each by more than any stated margin, and it's otherwise too close to tell if one is within that margin. Signs are counted likewise. A percentage is null where the mean size is within the margin. Agreement between methods doesn't show that they're right.", "quantities": [{"quantity": "1000 over the static permittivity normal to the film", "methods_and_checks": ["DFT in VASP at 0 K, in small ordered cells, from structures that the learned potential PET-MAD proposed. Each functional has its own relaxations. A ferroelectric cell's permittivity is that of one frozen domain. So a dopant or strain that makes it more polar can lower it here, and yet raise it at room temperature, by bringing the Curie point nearer. No such permittivity has a check against measurements. Of the checks against measurements that bear on such cells, r²SCAN+rVV10 passed 1 and missed 4, as the members' records say. It missed the check of changes with doping and alloying. A doped cell is one arrangement in one shape of cell, either of which can decide the sign of a change. Undoped rutile TiO₂ is much too soft here. Its permittivity in r²SCAN+rVV10 is about 270 along a and 440 along c, against a measured 90 and 167 at room temperature, and 115 and 251 at 4 K (Samara and Peercy). So it probably turns polar too readily with strain or dopants. In PBEsol even the stress-free crystal distorts, by its vibration at (½, ½, ¼), which the real one doesn't."], "members": [{"member": "(001)", "note": "By formal charges, its ions' shifts give a polarisation in µC/cm² of 10.6 in r²SCAN+rVV10, 11.9 in PBEsol and 8.9 in the LDA.", "r²SCAN+rVV10": 8.0, "PBEsol": 5.6, "LDA": 8.1}, {"member": "(110)", "note": "By formal charges, its ions' shifts give a polarisation in µC/cm² of 10.6 in r²SCAN+rVV10, 11.9 in PBEsol and 8.9 in the LDA. Its own record lists a doubt.", "r²SCAN+rVV10": 11.0, "PBEsol": 10.4, "LDA": 6.5}], "agreement": {"margin": 0.3, "all methods": {"on_each_member's_sign": {"agree": 2, "disagree": 0}, "on_each_pair's_order": {"agree": 0, "disagree": 1}}, "PBEsol against r²SCAN+rVV10": {"on_each_member's_sign": {"agree": 2, "disagree": 0}, "on_each_pair's_order": {"agree": 1, "disagree": 0}, "mean_difference": -1.5, "mean_absolute_difference_as_percent_of_the_mean_size": 15.8, "mean_absolute_difference_in_changes_between_members_as_percent_of_their_mean_size": 60.0}, "LDA against r²SCAN+rVV10": {"on_each_member's_sign": {"agree": 2, "disagree": 0}, "on_each_pair's_order": {"agree": 0, "disagree": 1}, "mean_difference": -2.2, "mean_absolute_difference_as_percent_of_the_mean_size": 24.2, "mean_absolute_difference_in_changes_between_members_as_percent_of_their_mean_size": 153.3}}}, {"quantity": "1000 over the mean static permittivity", "methods_and_checks": ["DFT in VASP at 0 K, in small ordered cells, from structures that the learned potential PET-MAD proposed. Each functional has its own relaxations. A ferroelectric cell's permittivity is that of one frozen domain. So a dopant or strain that makes it more polar can lower it here, and yet raise it at room temperature, by bringing the Curie point nearer. No such permittivity has a check against measurements. Of the checks against measurements that bear on such cells, r²SCAN+rVV10 passed 1 and missed 4, as the members' records say. It missed the check of changes with doping and alloying. A doped cell is one arrangement in one shape of cell, either of which can decide the sign of a change. Undoped rutile TiO₂ is much too soft here. Its permittivity in r²SCAN+rVV10 is about 270 along a and 440 along c, against a measured 90 and 167 at room temperature, and 115 and 251 at 4 K (Samara and Peercy). So it probably turns polar too readily with strain or dopants. In PBEsol even the stress-free crystal distorts, by its vibration at (½, ½, ¼), which the real one doesn't."], "members": [{"member": "(001)", "note": "By formal charges, its ions' shifts give a polarisation in µC/cm² of 10.6 in r²SCAN+rVV10, 11.9 in PBEsol and 8.9 in the LDA.", "r²SCAN+rVV10": 10.3, "PBEsol": 8.3, "LDA": 8.5}, {"member": "(110)", "note": "By formal charges, its ions' shifts give a polarisation in µC/cm² of 10.6 in r²SCAN+rVV10, 11.9 in PBEsol and 8.9 in the LDA. Its own record lists a doubt.", "r²SCAN+rVV10": 10.3, "PBEsol": 8.3, "LDA": 8.4}], "agreement": {"margin": 0.3, "all methods": {"on_each_member's_sign": {"agree": 2, "disagree": 0}, "on_each_pair's_order": {"agree": 0, "disagree": 0, "too_close_to_tell": 1}}, "PBEsol against r²SCAN+rVV10": {"on_each_member's_sign": {"agree": 2, "disagree": 0}, "on_each_pair's_order": {"agree": 0, "disagree": 0, "too_close_to_tell": 1}, "mean_difference": -2.0, "mean_absolute_difference_as_percent_of_the_mean_size": 19.4, "mean_absolute_difference_in_changes_between_members_as_percent_of_their_mean_size": null}, "LDA against r²SCAN+rVV10": {"on_each_member's_sign": {"agree": 2, "disagree": 0}, "on_each_pair's_order": {"agree": 0, "disagree": 0, "too_close_to_tell": 1}, "mean_difference": -1.85, "mean_absolute_difference_as_percent_of_the_mean_size": 18.0, "mean_absolute_difference_in_changes_between_members_as_percent_of_their_mean_size": null}}}, {"quantity": "the permittivity between fields of ±1 MV/cm normal to the film", "methods_and_checks": ["DFT in VASP at 0 K, in small ordered cells, from structures that the learned potential PET-MAD proposed. Each functional has its own relaxations. Of the checks against measurements that bear on such cells, r²SCAN+rVV10 passed none and missed 1, as the members' records say. A doped cell is one arrangement in one shape of cell, either of which can decide the sign of a change."], "members": [{"member": "(001)", "r²SCAN+rVV10": 118.0, "PBEsol": 153.0, "LDA": 116.0}, {"member": "(110)", "note": "The field switches it in r²SCAN+rVV10 and PBEsol. Its own record lists a doubt.", "r²SCAN+rVV10": 137.0, "PBEsol": 151.0, "LDA": 117.0}], "agreement": {"margin": 3.5, "all methods": {"on_each_member's_sign": {"agree": 2, "disagree": 0}, "on_each_pair's_order": {"agree": 0, "disagree": 0, "too_close_to_tell": 1}}, "PBEsol against r²SCAN+rVV10": {"on_each_member's_sign": {"agree": 2, "disagree": 0}, "on_each_pair's_order": {"agree": 0, "disagree": 0, "too_close_to_tell": 1}, "mean_difference": 24.5, "mean_absolute_difference_as_percent_of_the_mean_size": 19.2, "mean_absolute_difference_in_changes_between_members_as_percent_of_their_mean_size": 110.5}, "LDA against r²SCAN+rVV10": {"on_each_member's_sign": {"agree": 2, "disagree": 0}, "on_each_pair's_order": {"agree": 0, "disagree": 0, "too_close_to_tell": 1}, "mean_difference": -11.0, "mean_absolute_difference_as_percent_of_the_mean_size": 8.6, "mean_absolute_difference_in_changes_between_members_as_percent_of_their_mean_size": 94.7}}}, {"quantity": "the gap, in eV", "methods_and_checks": ["DFT in VASP at 0 K, in small ordered cells, from structures that the learned potential PET-MAD proposed. Each functional has its own relaxations, but for the hybrids and any G₀W₀, which are on the r²SCAN+rVV10 structures. Of the checks against measurements that bear on such cells, HSE06 passed 1 and missed none, as the members' records say. A doped cell is one arrangement in one shape of cell, either of which can decide the sign of a change."], "members": [{"member": "(001)", "r²SCAN+rVV10": 2.51, "PBEsol": 2.15, "LDA": 2.15, "HSE06": 3.72, "dielectric-dependent hybrid": 3.49}, {"member": "(110)", "note": "Its own record lists a doubt.", "r²SCAN+rVV10": 2.51, "PBEsol": 2.15, "LDA": 2.15, "HSE06": 3.72, "dielectric-dependent hybrid": 3.49}], "agreement": {"margin": 0.02, "all methods": {"on_each_member's_sign": {"agree": 2, "disagree": 0}, "on_each_pair's_order": {"agree": 0, "disagree": 0, "too_close_to_tell": 1}}, "PBEsol against r²SCAN+rVV10": {"on_each_member's_sign": {"agree": 2, "disagree": 0}, "on_each_pair's_order": {"agree": 0, "disagree": 0, "too_close_to_tell": 1}, "mean_difference": -0.36, "mean_absolute_difference_as_percent_of_the_mean_size": 14.3, "mean_absolute_difference_in_changes_between_members_as_percent_of_their_mean_size": null}, "LDA against r²SCAN+rVV10": {"on_each_member's_sign": {"agree": 2, "disagree": 0}, "on_each_pair's_order": {"agree": 0, "disagree": 0, "too_close_to_tell": 1}, "mean_difference": -0.36, "mean_absolute_difference_as_percent_of_the_mean_size": 14.3, "mean_absolute_difference_in_changes_between_members_as_percent_of_their_mean_size": null}, "HSE06 against r²SCAN+rVV10": {"on_each_member's_sign": {"agree": 2, "disagree": 0}, "on_each_pair's_order": {"agree": 0, "disagree": 0, "too_close_to_tell": 1}, "mean_difference": 1.21, "mean_absolute_difference_as_percent_of_the_mean_size": 48.2, "mean_absolute_difference_in_changes_between_members_as_percent_of_their_mean_size": null}, "dielectric-dependent hybrid against r²SCAN+rVV10": {"on_each_member's_sign": {"agree": 2, "disagree": 0}, "on_each_pair's_order": {"agree": 0, "disagree": 0, "too_close_to_tell": 1}, "mean_difference": 0.98, "mean_absolute_difference_as_percent_of_the_mean_size": 39.0, "mean_absolute_difference_in_changes_between_members_as_percent_of_their_mean_size": null}}}]}